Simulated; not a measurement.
{"formula": "La2Pd4AgGa3", "space_group": "P-4m2", "property": "Bader charges", "method": {"name": "r²SCAN, with Bader's analysis of the density", "program": "our DFT code", "known_error": "In our tests on over 100 crystals, our DFT code's and VASP's mean charges of an element differed by 0.01 e in the median, and by about 0.3 e at most, in perchlorates, where our DFT code's match a calculation with all the electrons."}, "notes": ["Sites are numbered by element in the order of the structure's list, and are given only where an element's atoms differ by 0.05 e or more.", "A Bader charge is not an oxidation state: in a salt it's usually smaller, and in an alloy it also counts how the atoms share the space.", "Our own script averages the atoms' charges, and gives any maximum of the density on a bond between two like atoms of a non-metal or metalloid to those atoms.", "Electrons between the atoms, as in an electride, count as an atom's unless the density has a maximum there."], "structure": {"cell": {"a": 4.292, "c": 10.811}, "sites": [["La", "2g", 0, 0.5, 0.2499], ["Pd", "1a", 0, 0, 0], ["Pd", "1b", 0.5, 0.5, 0], ["Pd", "2g", 0, 0.5, 0.6481], ["Ag", "1c", 0.5, 0.5, 0.5], ["Ga", "1d", 0, 0, 0.5], ["Ga", "2g", 0, 0.5, 0.8789]], "relaxed_in": "r²SCAN", "starting_structure": "a calculated one from the Alexandria database"}, "values": {"mean_charges_e": {"La": 1.62, "Pd": -0.85, "Ag": -0.26, "Ga": 0.14}, "charges_of_unlike_sites_e": {"Pd1": -0.76, "Pd2": -0.76, "Pd3": -0.94, "Ga1": 0.09, "Ga2": 0.17}, "mean_basin_volumes_Å3": {"La": 22.1, "Pd": 21.5, "Ag": 19.7, "Ga": 16.3}}, "ground_state": {"method": "r²SCAN", "program": "our DFT code", "energy_above_hull_meV_per_atom": 32, "magnetic_order": "none"}, "run_times": {"this_property": ["Our DFT code, r²SCAN single point with Bader charges (10 atoms, 432 k-points): 41 s on 4 vCPUs (AMD EPYC)."]}}